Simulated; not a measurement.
{"property": "core-level binding energies and their shifts (XPS)", "surface": "Ru(0001), with a quarter layer of O in hcp hollows (2×2)", "species": "NH3 (ammonia), adsorbed whole. Its N is bonded to 1 Ru of the surface.", "structure_from": "r²SCAN+rVV10 in our DFT code relaxed it, after a search with a learned potential. It's the lowest structure found in which the adsorbate stays whole, and its reactions, which may lead lower, weren't searched for. In that functional it lies at -1.65 eV from the clean slab and the free adsorbate.", "series": ["Core levels after adsorption of the hydrides of C, N, O and F on Ru(0001), with a quarter layer of O in hcp hollows (2×2), changing the element", "Core levels after adsorption of the hydrides of group 15 on Ru(0001), with a quarter layer of O in hcp hollows (2×2), changing the element", "Core levels after adsorption of ammonia and the methylamines on Ru(0001), with a quarter layer of O in hcp hollows (2×2), changing the number of methyl groups", "Core levels after adsorption of ammonia and the primary amines, RNH2, on Ru(0001), with a quarter layer of O in hcp hollows (2×2), changing the group R", "Core levels after adsorption of NHx on Ru(0001), with a quarter layer of O in hcp hollows (2×2), changing the number of H", "Core levels after adsorption of NH3 on metals with adsorbed O, changing the metal, with its usual cover of O", "Core levels after adsorption of NH3 on the metals, nitrides and oxides that meet in selective deposition, changing the surface", "Core levels after adsorption of NH3 on Ru(0001), changing how the surface is ended"], "slab": "The slab was cut from the bulk crystal, with 4 atomic layers. The lowest 2 are held at the bulk's places. Here its cell has 64 Ru, 4 O, N and 3 H in all, on 1.01 nm², which makes 0.99 of the added species per nm².", "definition": "A binding energy is the energy that takes one electron out of that atom's core shell, with the other electrons relaxed and the nuclei held, as in the main line of an X-ray photoelectron spectrum (XPS). It counts from the Fermi level. For a shift from a gas, the clean face's work function is added. A shift is this line less the other, so that a positive one is a higher binding energy. Its initial-state part is the change in the depth of the shell's Kohn–Sham level without a hole, and its final-state part is the rest, which is negative where the hole is better screened. Satellites, multiplets and vibrations are left out.", "method": "Plane-wave PAW DFT in VASP 6.6.1, in r²SCAN, RPBE and PBEsol, all on that one structure, with a cutoff of 450 eV, real-space projectors, Gaussian smearing of 0.15 eV, a shifted 3×3 mesh, and the Coulomb kernel cut off across the vacuum. The PAW files are Ru, O, N_GW and H. Each energy is the difference of two self-consistent total energies, with and without the hole (ΔSCF). The hole is spherical and has no spin, and the rest of the core is frozen. The runs have no spin. The electron goes to the Fermi level. Our own classical correction, for a charge and its mirror image with the calculated dipole, takes out the repulsion of the hole's periodic images. Charges are Bader's, from critic2, and count the hole's own. They're only a rough guide to a shift, since a hole makes its atom's basin swell, and the border between two atoms of one element moves easily. So a species' gain of Bader electrons overstates what the hole draws from the slab, most of all where its atom is bonded to the surface. A bond here is a distance within about 0.4 Å of the sum of two covalent radii.", "scale": "The calculation gives only differences, so each functional is made to match one measured line of each element, which no shift depends on: N 1s at 405.52 eV in NH3 gas (as given by Jana and Herbert, 2023); Ru 3d5/2 at 280 eV from the Fermi level in ruthenium (as given by the X-Ray Data Booklet).", "known_errors": "Our lab check was on faces of metals, clean and with atoms or small molecules. r²SCAN missed 19 measured shifts of the substrate's own top atoms by 0.07 eV on average, or 20% of their mean size (RPBE by 0.06 eV and PBEsol by 0.06 eV), and by 0.1 at most, and had the right sign in 15 of the 15 of 0.2 eV or more. It missed 34 binding energies by 0.20 eV on average, or 0.05% (RPBE by 0.26 eV and PBEsol by 0.27 eV), and by 0.7 at most. In a change of those from one species or surface to another it missed by 0.29 eV, or 23% of the changes' mean size. That met our own marks. On the molecules by which we chose the PAW files, r²SCAN's shifts differed on average from those of all-electron PySCF, whose whole core relaxes, by 0.04 eV for N (1%; 8 molecules; 0.02 eV in the final-state part alone) and 0.34 eV for Ru (5%; 3 molecules; 0.07 eV in the final-state part alone). In tests on Al, Cu or Ru, a line moved by 0.02 eV on average and 0.07 at most with the holes twice as far apart, at the same coverage (6 holes, in PBEsol); by 0.01 eV on average and 0.02 at most with a finer k-mesh (6 holes, in PBEsol); by 0.04 eV on average and 0.14 at most with a cutoff of 600 eV and exact projectors (6 holes, in r²SCAN). At the top of a tall species the holes' distance moved one by 0.11 eV. No thicker slab of a metal was tested. No shift of a surface species from a free molecule was checked against measurements, and such a one also has the error of the face's vacuum level. The lines are for this coverage, and include the field of the species in the other cells. In three PBEsol tests outside metals, a quarter of the coverage moved a line by 0.14 to 0.37 eV, or 14 to 27% of the species' change to the vacuum level. A line also depends on its structure: bonds 0.02 Å shorter moved one molecule's Hf 4f by 0.22 eV.", "substrate": {"about": "Its own lines are of a hole in a supercell of 96 atoms of the bulk crystal, at the slab's calculated lattice. The scales' crystals have lattices of their own, so even a pure metal's line can differ a little from the one that sets its scale.", "binding_energy_eV": {"Ru 3d5/2": {"r²SCAN": 279.99, "RPBE": 280.0, "PBEsol": 279.99}}, "clean_face's_work_function_eV": {"r²SCAN": 5.21, "RPBE": 5.02, "PBEsol": 5.3}, "work_function_with_the_species_in_r²SCAN_eV": 4.39}, "lines": [{"line": "N 1s", "atom": "N1", "which_is": "N in NH3, bonded to 3 H, and to Ru of the surface", "atoms_like_it_with_itself": 1, "bond_lengths_ang": {"H": [1.02, 1.02, 1.02], "surface Ru": [2.18]}, "height_over_the_clean_face's_outermost_heavy_atom_ang": 1.0, "binding_energy_eV": {"r²SCAN": 400.11, "RPBE": 400.13, "PBEsol": 400.06}, "shifts": [{"from": "free NH3's N bonded to 3 H", "eV": {"r²SCAN": -0.2, "RPBE": -0.37, "PBEsol": -0.16}, "initial-state_part_in_r²SCAN_eV": 3.08, "final-state_part_in_r²SCAN_eV": -3.28}], "in_r²SCAN": {"bader_charge_without_and_with_the_hole_e": [-1.19, -1.32], "species'_gain_of_bader_electrons_with_the_hole": 0.36, "correction_for_the_hole's_images_already_included_eV": -0.04}}, {"line": "Ru 3d5/2", "atom": "Ru2", "which_is": "surface Ru bonded to 9 Ru, and to N of the species", "atoms_like_it_with_itself": 1, "bond_lengths_ang": {"Ru": "2.58 to 2.71", "species N": [2.18]}, "height_over_the_clean_face's_outermost_heavy_atom_ang": -1.2, "binding_energy_eV": {"r²SCAN": 279.73, "RPBE": 279.75, "PBEsol": 279.77}, "shifts": [{"from": "the substrate's own line", "eV": {"r²SCAN": -0.27, "RPBE": -0.25, "PBEsol": -0.22}, "initial-state_part_in_r²SCAN_eV": -0.26, "final-state_part_in_r²SCAN_eV": -0.01}], "in_r²SCAN": {"bader_charge_without_and_with_the_hole_e": [0.14, -0.17], "correction_for_the_hole's_images_already_included_eV": 0.0}}], "agreement_of_the_functionals": {"shifts_whose_sign_they_agree_on": 2, "shifts_whose_sign_they_disagree_on": 0, "their_mean_span": "0.13 eV, or 54% of the shifts' mean size"}, "clean_face's_top_atoms'_binding_energies_in_r²SCAN_eV": ["Ru bonded to O and 9 Ru, 1.1 Å deep: 280.10", "Ru bonded to 9 Ru, 1.2 Å deep: 279.49", "Ru bonded to 12 Ru, 3.2 Å deep: 280.20"], "structure": {"about": "In Å, with z along the outward normal. The atoms with lines are numbered, and the rest of the species and the slab's nearest atoms follow.", "cell_ang": [[10.788, 0.0, 0.0], [-5.394, 9.343, 0.0], [0.0, 0.0, 19.0]], "atoms": ["N1 0.00 0.00 0.00", "Ru2 0.00 -0.01 -2.18", "H -0.83 -0.48 0.35", "H 0.00 0.96 0.35", "H 0.83 -0.48 0.35", "O 0.01 3.08 -0.98", "O -2.67 -1.56 -0.98", "O 2.69 -1.56 -0.98", "Ru 0.01 -1.59 -4.22", "Ru -1.37 0.78 -4.22", "Ru 1.37 0.78 -4.22", "Ru -1.27 -2.40 -2.14", "Ru -2.71 0.08 -2.14", "Ru 1.28 -2.40 -2.14", "Ru -1.43 2.29 -2.14", "Ru 2.71 0.08 -2.14", "Ru 1.44 2.29 -2.14"]}, "run_times": ["the ground state of a slab in VASP, in PBEsol and then RPBE and then r²SCAN (72 atoms): 1,846 s on 16 vCPUs (AMD EPYC).", "a core hole of a slab in VASP, in PBEsol and then RPBE and then r²SCAN, 2 runs (72 atoms): 999 to 1,729 s each on 16 vCPUs (AMD EPYC, Intel Xeon)."]}